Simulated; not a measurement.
{"formula": "Sc2Si", "space_group": "Pnma", "property": "electric field gradients and quadrupole couplings", "method": {"name": "r²SCAN", "program": "dft", "known_error": "In our tests on 74 crystals, none a known magnet or with a U, 83 quadrupole couplings lay typically 10% from the measured ones, but small ones can be far off, and in four salts with nearly degenerate d orbitals Fe's Mössbauer splittings were mostly 1.6 to 3 times too large."}, "notes": ["The gradients are for atoms at rest. Vzz is the tensor's principal value of largest size. A coupling is the size of eQVzz/h, for the isotope's tabulated quadrupole moment Q (Stone, IAEA, INDC(NDS)-0833, 2021). A site's number counts its element's sites in the structure's order.", "The gradients are those of the magnetic state, whose order, uneven filling of the orbitals or slight distortion can give a site a gradient or an asymmetry that the structure's symmetry forbids. Where it makes a site's atoms differ, the largest is given. An NQR line leaves out the hyperfine field of that order, which would split it.", "The remaining notes are on the crystal's structure and ground state.", "r²SCAN can give a metal moments that are too large, or that the real one lacks, and can choose the wrong order."], "caution": "Some of these results are doubtful; see the notes after them.", "structure": {"cell": {"a": 7.121, "b": 4.092, "c": 8.423}, "sites": [["Sc", "4c", 0.0352, 0.25, 0.1685], ["Sc", "4c", 0.1395, 0.25, 0.5631], ["Si", "4c", 0.2481, 0.25, 0.8715]], "relaxed_in": "r²SCAN", "starting_structure": "a calculated one from the Open Quantum Materials Database"}, "values": {"sites": {"Sc1": {"Vzz_1e21_V_per_m2": -0.22, "asymmetry": 0.42, "Vzz_axis": "at 61° to its shortest bond (to Si)", "isotope": "45Sc", "quadrupole_coupling_size_MHz": 1.18, "highest_NQR_line_MHz": 0.249}, "Sc2": {"Vzz_1e21_V_per_m2": -0.84, "asymmetry": 0.14, "Vzz_axis": "at 36° to its shortest bond (to Si)", "isotope": "45Sc", "quadrupole_coupling_size_MHz": 4.45, "highest_NQR_line_MHz": 0.951}, "Si": {"Vzz_1e21_V_per_m2": 1.64, "asymmetry": 0.74}}}, "ground_state": {"method": "r²SCAN", "program": "dft", "energy_above_hull_meV_per_atom": 58, "magnetic_order": "ferromagnetic"}, "notes_on_the_results": {"notes": ["At Si, a coarser mesh of k-points may change the gradient by up to a quarter, or by 0.04 × 10²¹ V/m² where it is small."]}, "run_times": {"this_property": ["r²SCAN single point with electric field gradients, 2 runs (12 atoms, spin-polarised): 3.0 min (360 k-points) and 4.7 min (792 k-points) on 16 vCPUs (AMD EPYC)."]}}